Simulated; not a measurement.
{"formula": "HfTa2Pd9", "space_group": "I4/mmm", "property": "orbital make-up of the electronic states", "method": {"name": "r²SCAN, with Löwdin's projections of the states", "program": "our DFT code", "known_error": "In our tests on 61 crystals, our DFT code and VASP agreed within 0.05 eV on a centre and 1 point on a share nine times in ten, but another choice of orbitals often changes a share by 10 to 60% of itself, and typically moves a centre by 0.1 eV, or by 0.3 for an early metal's d and 0.7 for a metal's p."}, "notes": ["Our DFT code projects the states on free atoms' orbitals, made orthogonal by Löwdin's method, and our own script averages over energy, so counts and shares are approximate.", "A shell's centre is the mean energy of the middle 80% of its filled states, over all its element's atoms, and its marks are the means around their 10% and 90% points. Its count includes its share of the bonds, so a formally empty shell has one too.", "Energies are from the Fermi level, and states are counted down to −12 eV, or −17 for Hf 5d and Ta 5d. A shell may have gaps between its marks, so its centre is a mean and needn't be a level. Weight in a distant band can pull a mark far out, and the centre too.", "Densities of states are of both spins, and are converged to about 5%, except beside narrow peaks and in dips. Those at the Fermi level are averaged over about 0.1 eV, so beside a steep edge they take in its tail.", "The rest of the states lies in shells that aren't named, such as most elements' outer s, or in no orbital, as between the atoms. Most metals' empty p shells aren't projected on, so their neighbours' counts and shares take in part of that weight.", "These states are calculated without spin–orbit coupling, which would split Hf 5d and Ta 5d."], "values": {"filled_shells": {"Hf 5d": {"electrons_per_atom": 2.8, "centre_eV": -3.0, "lower_mark_eV": -5.3, "upper_mark_eV": -0.6}, "Ta 5d": {"electrons_per_atom": 3.7, "centre_eV": -3.21, "lower_mark_eV": -5.6, "upper_mark_eV": -0.6}, "Pd 4d": {"electrons_per_atom": 9.2, "centre_eV": -3.45, "lower_mark_eV": -5.4, "upper_mark_eV": -1.5}}, "states_at_the_fermi_level_per_eV_per_atom": 0.31, "mean_states_per_eV_per_atom_in_ranges_from_the_fermi_level": {"−1.5 to 0 eV": 0.78, "−0.3 to 0 eV": 0.33, "0 to 0.3 eV": 0.33, "0 to 1.5 eV": 0.52}, "shares_at_the_fermi_level_percent": {"Ta 5d": 31, "Pd 4d": 29, "Hf 5d": 12, "the rest": 28}, "states_at_the_fermi_level_per_eV_per_atom_of_its_element": {"Hf 5d": 0.46, "Ta 5d": 0.58, "Pd 4d": 0.12}}, "structure": {"cell": {"a": 3.918, "c": 24.099}, "sites": [["Hf", "2a", 0, 0, 0], ["Ta", "4e", 0, 0, 0.3333], ["Pd", "2b", 0, 0, 0.5], ["Pd", "4d", 0, 0.5, 0.25], ["Pd", "4e", 0, 0, 0.1681], ["Pd", "8g", 0, 0.5, 0.0863]], "relaxed_in": "r²SCAN", "starting_structure": "a calculated one, made by putting other elements into a structure from the Materials Project or the Crystallography Open Database and relaxing it with the learned potential PET-OMat"}, "ground_state": {"method": "r²SCAN", "program": "our DFT code", "energy_above_hull_meV_per_atom": 19, "magnetic_order": "none"}, "notes_on_the_results": {"notes": ["Within 1.5 eV of the Fermi level the density of states, per eV and atom and averaged over about 0.1 eV, is highest (1.29) at −1.45 eV. Within 1.5 eV of the Fermi level it is lowest (0.31) at −0.35 eV."]}, "run_times": {"this_property": ["Our DFT code, r²SCAN single point with density of states (12 atoms, 9×9×9 k-mesh, 17×17×17 k-mesh for the density of states): 60 s on 16 vCPUs (AMD EPYC)."]}}